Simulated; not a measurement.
{"formula": "MnPt3Ga2", "space_group": "C2/m", "property": "plasma frequency and Fermi velocity", "method": {"name": "r²SCAN", "program": "Our DFT code and BoltzTraP2 26.3.1", "known_error": "In our tests on 28 metals, its plasma frequencies missed the measured ones by 13% in the median and were mostly too high, most of all in the magnets Fe and FeSn, at 1.7 and 2.6 times the measured."}, "notes": ["BoltzTraP2 interpolated the bands from 1202 irreducible k-points. The sums over the Fermi surface are at 300 K, without spin–orbit coupling. The plasma frequency is Drude's, unscreened. All electrons are taken to have one mean free path λ, which isn't calculated. Correlations that make electrons heavier are left out.", "These are the figures of the magnetic order that is given, and can change much with that order.", "The remaining notes are on the crystal's structure and ground state.", "r²SCAN can give a metal moments that are too large, or that the real one lacks, and can choose the wrong order."], "structure": {"cell": {"a": 8.348, "b": 4.055, "c": 10.788, "beta": 104.26}, "sites": [["Mn", "4i", 0.3334, 0, 0.3322], ["Pt", "4i", 0.0057, 0, 0.7494], ["Pt", "4i", 0.3313, 0, 0.5837], ["Pt", "4i", 0.3523, 0, 0.0718], ["Ga", "2a", 0, 0, 0], ["Ga", "2c", 0, 0, 0.5], ["Ga", "4i", 0.3267, 0, 0.8243]], "relaxed_in": "r²SCAN", "starting_structure": "a calculated one from the Alexandria database"}, "values": {"plasma_frequency_eV": 3.77, "rms_fermi_velocity_1e5_m_per_s": 6.11, "resistivity_times_mean_free_path_1e-16_ohm_m2": 22.7, "lowest_plasma_frequency_eV": 2.51, "highest_plasma_frequency_eV": 4.9, "resistivity_times_mean_free_path_along_best_axis_1e-16_ohm_m2": 14.7, "resistivity_times_mean_free_path_along_worst_axis_1e-16_ohm_m2": 43.5}, "ground_state": {"method": "r²SCAN", "program": "our DFT code", "energy_above_hull_meV_per_atom": 81, "magnetic_order": "antiferromagnetic"}, "repeats": [{"of": "a sum over the Fermi surface", "report": ["Fermi surface at 300 K, on the structure that our DFT code relaxed, by BoltzTraP2 on VASP's bands in r²SCAN without spin–orbit coupling.", "The plasma frequency is 4.90 eV at 6° from a, 3.53 along b and 2.53 at 6° from the normal to the ab plane, with a root mean square of 3.78. The root-mean-square velocity is 6.12 × 10⁵ m/s. On its own k-mesh and at 300 K, this sum has 0.22 states per eV and atom at the Fermi level.", "With one mean free path for all electrons, the resistivity times that path is 14.6 × 10⁻¹⁶ Ω m² at 4° from a, 24.3 along b and 43.0 at 4° from the normal to the ab plane, with a harmonic mean of 22.6.", "Each run chooses its own uniform k-mesh, which here has 4,608 points, so part of any difference from another run may be the mesh's."], "run_times": {"this_calculation": ["BoltzTraP2, band interpolation and Boltzmann transport, 4 runs (24 atoms, 24 bands): from 5 s (69 irreducible k-points) to 13 s (1,202 irreducible k-points) on 4 vCPUs (AMD EPYC), summing to 34 s."]}}], "notes_on_the_results": {"notes": ["The plasma frequency is 4.90 eV at 6° from a, 3.52 along b and 2.51 at 6° from the normal to the ab plane, with a root mean square of 3.77. On their own k-mesh, these sums have 0.21 states per eV and atom at the Fermi level.", "The resistivity times λ is 14.7 × 10⁻¹⁶ Ω m² at 4° from a, 24.4 along b and 43.5 at 4° from the normal to the ab plane, with a harmonic mean of 22.7."]}, "run_times": {"this_property": ["Our DFT code, r²SCAN single point with band energies, 15 runs (24 atoms, 288 k-points, spin-polarised): from 87 s (bands at 160 k-points) to 4.0 min (bands at 283 k-points) on 16 vCPUs, summing to 42 min.", "BoltzTraP2, band interpolation and Boltzmann transport, 4 runs (24 atoms, 24 bands): from 6 s (69 irreducible k-points) to 15 s (1,202 irreducible k-points) on 4 vCPUs (Intel Xeon), summing to 36 s.", "Together these used 11 vCPU-hours."]}}